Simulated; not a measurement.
{"formula": "InAlP2", "space_group": "P-4m2", "property": "point defect", "of": {"defect": "P on In's site"}, "method": {"name": "DD-RSH-CAM supercell at one k-point, with the atoms relaxed from where r²SCAN left them after a search in PBEsol, and corrected for its size, with r²SCAN's changes of energy in a larger supercell of 96 atoms", "program": "VASP 6.6.1, with our DFT code for the band gap and the permittivities, and pydefect 0.10.1 for the correction", "known_error": "This sort of defect wasn't checked systematically, but donors' levels deeper than 0.1 eV were 0.4 eV from measured ones on average, and anion vacancies' 0.2 eV; those tests had no larger supercell and no relaxation in the hybrid."}, "notes": ["Only the nearest neighbours are listed, so longer bonds may be left out.", "The remaining notes are on the crystal's structure and ground state.", "The gap in r²SCAN is typically 20 to 30% too narrow, by our tests."], "caution": "Some of these results are doubtful; see the notes after them.", "structure": {"cell": {"a": 4.017, "c": 5.693}, "sites": [["In", "1a", 0, 0, 0], ["Al", "1c", 0.5, 0.5, 0.5], ["P", "2g", 0, 0.5, 0.2725]], "relaxed_in": "r²SCAN", "starting_structure": "a calculated one, made by putting other elements into a structure from the Materials Project or the Crystallography Open Database and relaxing it with the learned potential PET-OMat"}, "values": {"host_band_gap_eV": 2.38, "stable_charges": [2, 1, 0, -1, -2], "transition_levels": [{"charges": "+2/+1", "above_valence_band_eV": 1.14, "below_conduction_band_eV": 1.25}, {"charges": "+1/0", "above_valence_band_eV": 1.42, "below_conduction_band_eV": 0.96}, {"charges": "0/-1", "above_valence_band_eV": 1.89, "below_conduction_band_eV": 0.49}, {"charges": "-1/-2", "above_valence_band_eV": 2.26, "below_conduction_band_eV": 0.12}], "capture_of_a_carrier": {"charge_before": 2, "captures": "electron", "zero_phonon_line_eV": 1.25, "relaxation_energy_eV": 0.25, "mean_phonon_energy_meV": 35, "huang_rhys_factor": 7.2, "classical_barrier_to_nonradiative_capture_eV": 1.0, "emission_peak_if_radiative_eV": 1.0, "emission_width_at_300_K_eV": 0.29}}, "ground_state": {"method": "r²SCAN", "program": "our DFT code", "energy_above_hull_meV_per_atom": 14, "magnetic_order": "none"}, "notes_on_the_results": {"notes": ["Charges from +2 to −2 were calculated, in a supercell of 48 atoms whose images lie 10.6 Å apart. There, at one mean-value k-point, away from Γ, VASP relaxed 16 defect structures with PBEsol, and then, with r²SCAN, the best at each charge that the defect held. A relaxation stops, often at its first step in the second functional, once it is predicted to gain under 4 meV more in the first or 8 meV in the second, and that gain is counted. One that runs out of steps may have up to 50 meV left. The size correction (after Kumagai and Oba) uses a static permittivity of 10.9.", "VASP then relaxed the perfect cell and five of the defect's structures in DD-RSH-CAM, on the same lattice. The perfect cell's atoms moved by up to 0.01 Å, which gained 0.00 eV, and the defect's structures were given the same moves beforehand. The valence-band top is the perfect cell's highest level, moved by r²SCAN's step from its k-point to the true top, and the gap of 2.4 eV is DD-RSH-CAM's by our DFT code. DD-RSH-CAM's share of exact exchange falls from 100% at short range to 12% at long range, which is the inverse of the crystal's electronic permittivity, and is half way between at 0.4 Å.", "With r²SCAN, VASP also relaxed the states that are stable or nearly so in a larger supercell, of 96 atoms whose images lie 13.9 Å apart, and corrected them likewise. That changed their energies by −0.02 eV at +2, 0.00 eV at +1, +0.03 eV at 0, −0.03 eV at −1 and −0.04 eV at −2. DD-RSH-CAM wasn't run in that cell, and its energies at those charges are given the same changes.", "As the Fermi level rises through the gap, the defect's charge goes from +2 to +1, then 0, then −1, then −2. (+2/+1) lies 1.14 eV above the valence-band top and 1.25 eV below the conduction-band bottom. (+1/0) lies 1.42 eV above the valence-band top and 0.96 eV below the conduction-band bottom. (0/−1) lies 1.89 eV above the valence-band top and 0.49 eV below the conduction-band bottom. (−1/−2) lies 2.26 eV above the valence-band top and 0.12 eV below the conduction-band bottom.", "Counting from the valence-band top, the study from r²SCAN's energies, in HSE06's gap of 2.3 eV, has (+2/+1) at 0.97 eV; (+1/0) at 1.30 eV; (0/−1) at 1.80 eV; (−1/−2) at 2.21 eV. That puts (+2/+1) 1.30 eV, (+1/0) 0.98 eV, (0/−1) 0.48 eV and (−1/−2) 0.06 eV below HSE06's conduction-band bottom.", "At a charge of +2, it has 4 P at 2.25 Å, where In had 4 P at 2.54 Å. At a charge of +1, with one unpaired electron and 80% of the atoms' spin on five P, it has 4 P at 2.32 to 2.37 Å, where In had 4 P at 2.54 Å. At a charge of 0, it has 4 P at 2.38 to 2.45 Å, where In had 4 P at 2.54 Å. At a charge of −1, with one unpaired electron and 70% of the atoms' spin on two P, it has 3 P at 2.22 to 2.57 Å, where In had 4 P at 2.54 Å (of which 1 P is now 3.42 Å away), and lies 1.1 Å off the site. At a charge of −2, it has 2 P at 2.21 Å, where In had 4 P at 2.54 Å (of which 2 P are now 2.81 to 3.27 Å away), and lies 1.0 Å off the site.", "The defect's own relaxation in DD-RSH-CAM gained 0.01 eV at +2, 0.01 eV at +1, 0.01 eV at 0, 0.02 eV at −1 and 0.02 eV at −2.", "At a charge of +2 the defect can capture an electron from the conduction-band bottom, which frees 1.25 eV. The atoms then move, by 1.7 amu^½ Å in mass-weighted distance, and give 0.25 eV to phonons, so the emission peaks at 1.00 eV. Of that relaxation, 0.05 eV is the correction for the cell's size, mostly for the ions' polarisation beyond it. The motion and its forces are only those within the cell. By the forces that set off that motion, the phonons' mean energy is 35 meV, and so the Huang–Rhys factor is 7.2. That makes the band 0.22 eV wide at half its height in the cold, and 0.29 eV at 300 K. The two states' parabolas cross 1.00 eV up, which is the classical barrier to capture without light. Any error in DD-RSH-CAM's gap passes into these energies. Stiff modes rule the phonons' mean energy, so the Huang–Rhys factor is a lower bound. This hybrid's light wasn't checked against measurement.", "That near the conduction-band bottom, and at so high a charge, (−1/−2) may not lie in the gap at all, given the error of the correction for the cell's size.", "The remaining notes are on the crystal's structure and ground state.", "Another structure of this formula, one from Alexandria in space group I-42d, lies 14 meV per atom below the crystal."]}, "run_times": {"this_property": ["Our DFT code, r²SCAN DFPT permittivity and Born charges with their ground state (4 atoms, 150 k-points, 700-point k-mesh for the density and further k-points of its own for the field's response): 20 s on 4 vCPUs (AMD EPYC).", "Our DFT code, RPA@r²SCAN dielectric matrix at one q-point with its ground state (4 atoms, 4 k-points, 824 empty bands, 150 eV screening cutoff): 8 s on 4 vCPUs (AMD EPYC).", "Our DFT code, DD-RSH-CAM single point (4 atoms, 108 k-points): 12 s on 16 vCPUs (AMD EPYC).", "Our DFT code, DD-RSH-CAM's screened stand-in single point with band energies (4 atoms, 108 k-points, bands at 2 k-points): 17 s on 16 vCPUs (AMD EPYC).", "Our DFT code, r²SCAN single point (4 atoms, 96 k-points): 8 s on 4 vCPUs (Intel Xeon Platinum 8259CL).", "Our DFT code, HSE06 single point with band energies (4 atoms, 108 k-points, bands at 2 k-points): 9 s on 16 vCPUs (AMD EPYC).", "Our DFT code, r²SCAN single point with band energies (4 atoms, 245 k-points, bands at 4 k-points): 7 s on 4 vCPUs (AMD EPYC 7R43).", "Our DFT code, r²SCAN DFPT Γ-point phonons, permittivity and Born charges with their ground state (4 atoms, 150 k-points, 700-point k-mesh for the density and further k-points of its own for the field's response): 51 s on 4 vCPUs (Intel Xeon).", "pydefect, finite-size charge corrections, 25 runs: 2 to 3 s each on 4 vCPUs, summing to 52 s.", "Its runs, timed or not, include those on the perfect crystal, and the semilocal search for the defect's structures."]}}